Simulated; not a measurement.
{"material": "amorphous SiO₂/largely crystalline HfO₂ with an oxide layer of 50% Ra and 50% Th", "family": "dipole layers between amorphous silica and largely crystalline hafnia", "design": {"dopant": "Ra", "codopant": "Th", "share": 50}, "added_cations_1e14_per_cm2": {"Ra": 3.63, "Th": 3.63}, "method": "Learned potentials made this structure. NEP89 quenched the two films, and PET-MAD relaxed them, and then, with every mass set to 25 u, melted the middle of the stack at 5000 K, held it at 3200 K for 4.5 ps, cooled it to 1400 K in 9 ps and then to 100 K, and relaxed it. r²SCAN at 500 eV (PAW, Γ point, dipole correction) then relaxed it for up to 12 steps, towards 0.12 eV/Å. Atoms tagged 0 stayed where the potentials put them, and those tagged 2 moved as one body. The undoped stacks' and crystalline oxides' values were calculated beforehand in the DFT code, with the same PAW files. A threshold shift is the vacuum step of a blank, which is the same stack with a layer of HfO₂, less this stack's.", "check_against_measurements": "This method missed its check: for six elements, differences between mean shifts were 0.32 V off, where 0.25 was allowed and predicting no change gives 0.44. That supports a large change's direction, and not its size. The other quantities are unchecked. No measured shift was compared for Ra. No measured shift was compared for Th.", "limits": "There is no silicon channel, gate metal or fixed charge, and the layer was put at the interface by hand. The potentials have no explicit long-range electrostatics. PET-MAD's energies favour large dipoles more than r²SCAN's do, so it probably exaggerates differences between layers. The slab's free faces can set its gap. The melt's height is fixed by an assumed volume for each oxide, which the added thickness mostly repeats.", "note": "This is one small glass. Its step scatters from glass to glass by 0.6 to 1.2 V, depending on the layer, so only the mean of many is a prediction. A state's shares are as the DFT code divides it among the atoms, and another division would give other shares.", "zero_of_the_shifts": "The blank only adds HfO₂ to HfO₂, which should shift nothing, yet its vacuum step lies 0.26 ± 0.05 V from that of the stack with no layer, for an unknown cause. So the zero of these shifts is unsure by about that much, and those from the blank were mostly more negative than the measured ones.", "threshold_shift_of_all_cells_V": {"mean": -0.759, "standard_error": 0.076, "cells": 128, "mean_from_the_stack_with_no_layer": -0.494}, "r2SCAN": {"vacuum_step_hafnia_less_silica_eV": 0.866, "slab_gap_eV": 2.983, "highest_filled_state_shares": {"O": 0.95, "Si": 0.0, "Hf": 0.05, "Ra": 0.0, "Th": 0.0}, "lowest_empty_state_shares": {"O": 0.5, "Si": 0.12, "Hf": 0.01, "Ra": 0.01, "Th": 0.37}, "threshold_shift_V": -1.968, "largest_force_left_eV_per_angstrom": 0.048, "dopants": {"Ra": {"effective_coordination_number": 6.71, "oxygen_bond_angstrom": 2.848, "share_of_its_oxygens_on_Si": 0.28, "share_of_its_oxygens_on_Hf": 0.84}, "Th": {"effective_coordination_number": 4.78, "oxygen_bond_angstrom": 2.273, "share_of_its_oxygens_on_Si": 0.24, "share_of_its_oxygens_on_Hf": 0.86}}, "Si_O_Si_bridges": 43, "oxygens_on_one_Si": 10, "O_O_bonds": 0}, "structure_from_the_learned_potentials": {"cell_angstrom": [10.5, 10.5, 30.0], "elements": "O Si O Si O O Si Si O Si O Si O O O O Si O O O O Si Si O O O Si O O O O O Si O O O O Si O O O O Si O O Si Si Si O O O Si O O Si O O O O O O Si Si O O O O O Si Si Si Si O O O O O Hf O Hf O Hf O O O O Hf O O O Hf O O O Hf Hf O O O O O Hf O O O Hf O O O O O Hf Hf Hf Hf Hf Hf O O Hf O O O O Hf Hf O Hf O O Hf O Hf O O O O Hf Hf Hf O O O O O Ra Ra O Ra O Th Th O O O O Th O Ra O O Th O O", "tags": "11000111100000111010100001100110101010001001010000001100100111111111110012121112111122121221121111122122122212211212212221221212222211112212121111111111111111111111", "positions_angstrom": [[0.337, 10.407, 12.025], [7.529, 8.883, 14.664], [5.775, 4.204, 5.672], [0.482, 7.724, 6.315], [7.397, 4.171, 7.682], [2.781, 3.695, 10.07], [5.666, 10.279, 11.018], [3.788, 8.574, 12.444], [7.059, 3.265, 12.38], [7.151, 4.893, 6.235], [1.87, 5.605, 8.55], [2.647, 4.184, 8.561], [4.549, 8.046, 6.573], [10.038, 4.964, 7.547], [7.02, 2.611, 9.785], [9.207, 3.732, 10.964], [6.296, 6.419, 9.96], [0.224, 9.252, 5.771], [7.42, 7.665, 9.943], [6.677, 8.81, 7.686], [5.257, 8.907, 11.804], [1.114, 0.074, 6.223], [10.056, 5.0, 5.915], [2.691, 8.866, 8.476], [0.391, 0.531, 7.592], [0.998, 4.811, 11.866], [2.218, 3.77, 11.571], [0.072, 7.45, 7.891], [1.223, 1.496, 5.442], [10.196, 6.099, 10.086], [1.891, 0.388, 9.952], [8.544, 4.627, 5.411], [2.954, 9.701, 9.849], [0.797, 4.043, 5.435], [1.818, 6.268, 16.846], [3.434, 2.932, 5.726], [6.973, 10.169, 10.073], [5.918, 7.465, 7.204], [4.088, 4.281, 7.825], [10.306, 6.548, 5.433], [3.748, 7.031, 13.014], [8.363, 1.619, 7.777], [0.286, 5.98, 8.571], [1.462, 2.295, 11.746], [2.669, 10.062, 6.277], [7.569, 3.65, 10.887], [9.507, 0.617, 8.399], [7.537, 9.067, 9.032], [5.611, 6.534, 8.496], [2.092, 7.518, 6.263], [8.942, 9.605, 8.504], [4.738, 3.371, 6.629], [8.167, 9.682, 15.955], [9.973, 1.206, 9.889], [7.131, 2.637, 8.166], [1.788, 3.089, 7.689], [0.097, 4.696, 18.482], [5.706, 2.26, 7.399], [6.842, 6.506, 6.267], [4.991, 6.256, 10.931], [5.927, 0.928, 12.116], [0.751, 1.016, 10.906], [4.566, 5.712, 12.418], [7.164, 5.132, 10.392], [3.51, 4.415, 12.388], [5.939, 1.84, 14.503], [4.402, 10.436, 9.987], [2.721, 8.704, 11.168], [6.922, 1.776, 13.178], [9.982, 5.079, 11.368], [1.808, 2.898, 6.051], [3.081, 8.616, 6.911], [2.538, 2.412, 19.079], [1.915, 9.04, 24.585], [10.432, 9.79, 18.776], [5.415, 9.038, 24.581], [4.954, 10.485, 16.662], [1.82, 5.909, 18.97], [8.748, 4.801, 20.888], [3.666, 2.64, 24.147], [7.348, 9.725, 18.412], [4.563, 0.4, 14.8], [3.034, 1.557, 15.383], [9.368, 6.812, 17.3], [3.668, 4.11, 22.756], [7.167, 4.108, 22.765], [6.137, 4.617, 17.033], [1.924, 6.597, 24.53], [2.021, 4.929, 20.815], [0.165, 4.113, 22.769], [7.164, 2.636, 24.152], [8.638, 7.879, 19.66], [5.69, 10.475, 20.949], [8.914, 6.596, 24.537], [4.866, 6.497, 19.662], [9.514, 4.086, 16.704], [7.935, 4.533, 18.255], [8.599, 8.842, 13.404], [0.134, 8.852, 16.247], [1.919, 3.788, 24.577], [7.169, 1.383, 22.566], [0.095, 8.903, 20.568], [3.673, 6.638, 22.571], [0.157, 1.387, 22.571], [3.634, 4.774, 18.758], [5.418, 5.227, 23.053], [0.163, 9.358, 22.771], [7.168, 6.636, 22.574], [6.048, 9.411, 14.415], [3.664, 9.358, 22.764], [8.913, 3.787, 24.585], [9.111, 8.799, 17.673], [3.552, 3.578, 20.432], [3.666, 7.889, 24.158], [0.325, 6.97, 15.755], [0.165, 7.891, 24.165], [8.915, 5.228, 23.061], [7.465, 4.331, 15.573], [5.416, 1.344, 24.517], [7.165, 7.888, 24.161], [3.664, 1.383, 22.565], [9.002, 10.148, 21.007], [7.167, 9.355, 22.767], [5.416, 6.594, 24.531], [7.789, 5.591, 14.081], [0.164, 2.64, 24.155], [5.052, 2.339, 20.211], [5.416, 10.472, 23.048], [0.167, 6.639, 22.579], [8.913, 9.039, 24.589], [1.914, 10.475, 23.054], [5.412, 3.786, 24.578], [9.128, 5.923, 19.321], [3.416, 9.571, 13.654], [3.187, 7.423, 19.129], [5.314, 4.878, 20.85], [1.913, 1.348, 24.522], [8.913, 10.476, 23.055], [7.176, 9.336, 20.397], [1.918, 5.229, 23.055], [5.517, 2.824, 17.536], [8.911, 1.345, 24.528], [8.954, 2.196, 16.61], [5.802, 6.394, 17.933], [8.348, 1.26, 13.568], [0.034, 1.974, 19.895], [3.727, 10.343, 19.367], [4.424, 4.809, 15.998], [0.129, 0.864, 14.845], [7.422, 7.261, 15.019], [7.033, 1.113, 17.126], [10.25, 8.268, 12.185], [0.802, 7.615, 13.838], [0.442, 7.036, 19.805], [7.891, 1.725, 19.144], [1.624, 10.133, 20.89], [3.002, 3.246, 16.825], [9.131, 5.973, 12.428], [4.166, 7.42, 15.934], [9.704, 5.362, 15.059], [5.9, 5.549, 13.302], [7.014, 3.054, 20.552], [5.881, 7.882, 20.433], [0.848, 3.328, 16.285]]}, "structure_after_r2SCAN": {"cell_angstrom": [10.5, 10.5, 30.0], "elements": "O Si O Si O O Si Si O Si O Si O O O O Si O O O O Si Si O O O Si O O O O O Si O O O O Si O O O O Si O O Si Si Si O O O Si O O Si O O O O O O Si Si O O O O O Si Si Si Si O O O O O Hf O Hf O Hf O O O O Hf O O O Hf O O O Hf Hf O O O O O Hf O O O Hf O O O O O Hf Hf Hf Hf Hf Hf O O Hf O O O O Hf Hf O Hf O O Hf O Hf O O O O Hf Hf Hf O O O O O Ra Ra O Ra O Th Th O O O O Th O Ra O O Th O O", "tags": "11000111100000111010100001100110101010001001010000001100100111111111110012121112111122121221121111122122122212211212212221221212222211112212121111111111111111111111", "positions_angstrom": [[0.303, 10.412, 11.984], [7.34, 8.904, 14.533], [5.775, 4.204, 5.672], [0.482, 7.724, 6.315], [7.397, 4.171, 7.682], [2.763, 3.688, 10.06], [5.608, 10.275, 10.972], [3.717, 8.572, 12.387], [6.959, 3.272, 12.326], [7.151, 4.893, 6.235], [1.87, 5.605, 8.55], [2.647, 4.184, 8.561], [4.549, 8.046, 6.573], [10.038, 4.964, 7.547], [6.995, 2.606, 9.766], [9.165, 3.717, 10.926], [6.262, 6.421, 9.972], [0.224, 9.252, 5.771], [7.412, 7.663, 9.932], [6.677, 8.81, 7.686], [5.189, 8.891, 11.719], [1.114, 0.074, 6.223], [10.056, 5.0, 5.915], [2.691, 8.866, 8.476], [0.391, 0.531, 7.592], [0.948, 4.792, 11.826], [2.184, 3.764, 11.565], [0.072, 7.45, 7.891], [1.223, 1.496, 5.442], [10.164, 6.082, 10.054], [1.872, 0.416, 9.92], [8.544, 4.627, 5.411], [2.928, 9.724, 9.833], [0.797, 4.043, 5.435], [1.654, 6.218, 16.631], [3.434, 2.932, 5.726], [6.95, 10.167, 10.056], [5.918, 7.465, 7.204], [4.088, 4.281, 7.825], [10.306, 6.548, 5.433], [3.672, 7.041, 12.958], [8.363, 1.619, 7.777], [0.286, 5.98, 8.571], [1.434, 2.295, 11.718], [2.669, 10.062, 6.277], [7.525, 3.654, 10.873], [9.507, 0.617, 8.399], [7.537, 9.067, 9.032], [5.611, 6.534, 8.496], [2.092, 7.518, 6.263], [8.942, 9.605, 8.504], [4.738, 3.371, 6.629], [8.024, 9.776, 15.739], [9.966, 1.224, 9.861], [7.131, 2.637, 8.166], [1.788, 3.089, 7.689], [-0.108, 4.7, 18.282], [5.706, 2.26, 7.399], [6.842, 6.506, 6.267], [4.924, 6.247, 10.878], [5.769, 0.96, 12.044], [0.734, 1.021, 10.9], [4.496, 5.729, 12.385], [7.131, 5.129, 10.349], [3.458, 4.426, 12.371], [5.979, 1.806, 14.44], [4.381, 10.444, 9.904], [2.674, 8.699, 11.097], [6.871, 1.758, 13.065], [9.933, 5.064, 11.346], [1.808, 2.898, 6.051], [3.081, 8.616, 6.911], [2.329, 2.452, 18.776], [1.614, 9.076, 24.355], [10.133, 9.823, 18.571], [5.114, 9.074, 24.351], [4.63, 10.605, 16.452], [1.586, 5.952, 18.764], [8.483, 4.829, 20.674], [3.365, 2.676, 23.917], [7.057, 9.699, 18.157], [4.395, 0.519, 14.587], [2.928, 1.794, 14.942], [9.206, 6.824, 17.103], [3.367, 4.146, 22.526], [6.866, 4.144, 22.535], [5.968, 4.694, 16.812], [1.623, 6.633, 24.3], [1.751, 4.94, 20.581], [-0.136, 4.149, 22.539], [6.864, 2.672, 23.922], [8.371, 7.88, 19.439], [5.446, 10.514, 20.723], [8.614, 6.632, 24.307], [4.614, 6.534, 19.45], [9.36, 4.069, 16.524], [7.738, 4.578, 18.048], [8.359, 8.74, 13.238], [-0.038, 8.865, 16.084], [1.618, 3.824, 24.347], [6.868, 1.419, 22.336], [-0.194, 8.944, 20.373], [3.372, 6.674, 22.341], [-0.143, 1.423, 22.341], [3.398, 4.815, 18.542], [5.117, 5.263, 22.823], [-0.138, 9.394, 22.542], [6.867, 6.672, 22.345], [5.869, 9.439, 14.276], [3.363, 9.394, 22.535], [8.612, 3.823, 24.355], [8.876, 8.802, 17.462], [3.286, 3.591, 20.184], [3.366, 7.925, 23.928], [0.184, 6.989, 15.603], [-0.136, 7.927, 23.935], [8.614, 5.264, 22.831], [7.34, 4.378, 15.388], [5.116, 1.38, 24.287], [6.864, 7.924, 23.931], [3.363, 1.419, 22.336], [8.706, 10.172, 20.787], [6.866, 9.391, 22.537], [5.116, 6.63, 24.301], [7.706, 5.702, 14.006], [-0.137, 2.676, 23.925], [4.786, 2.361, 20.027], [5.115, 10.508, 22.818], [-0.134, 6.675, 22.35], [8.612, 9.075, 24.359], [1.613, 10.511, 22.824], [5.112, 3.822, 24.348], [8.911, 5.938, 19.113], [3.29, 9.595, 13.542], [2.964, 7.466, 18.83], [5.04, 4.91, 20.627], [1.612, 1.384, 24.292], [8.613, 10.512, 22.825], [6.897, 9.366, 20.168], [1.617, 5.265, 22.825], [5.35, 2.919, 17.333], [8.61, 1.381, 24.298], [8.753, 2.204, 16.415], [5.624, 6.436, 17.771], [8.312, 1.183, 13.213], [-0.18, 1.996, 19.68], [3.449, 10.352, 19.202], [4.282, 4.91, 15.766], [-0.011, 0.869, 14.748], [7.235, 7.315, 15.016], [6.827, 1.151, 16.959], [10.084, 8.294, 12.07], [0.645, 7.6, 13.666], [0.214, 7.093, 19.577], [7.655, 1.741, 18.96], [1.322, 10.174, 20.678], [2.833, 3.345, 16.584], [9.042, 5.976, 12.33], [4.024, 7.598, 15.905], [9.588, 5.388, 14.891], [5.855, 5.577, 13.196], [6.739, 3.113, 20.318], [5.564, 7.943, 20.231], [0.668, 3.313, 16.048]]}, "run_times": ["melt and quench of 2 cells with the learned potential PET-MAD, 64 runs (164 atoms): 2,146 to 8,077 s each on 4 vCPUs (AMD EPYC, Intel Xeon).", "r²SCAN relaxation, 128 runs (164 atoms): 296 to 2,464 s each on 16 vCPUs (AMD EPYC, Intel Xeon).", "HSE06 single point, 4 runs (164 atoms): 992 to 1,272 s each on 16 vCPUs (Intel Xeon)."]}